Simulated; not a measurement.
{"formula": "MgZrSn", "space_group": "P4/nmm", "property": "Bader charges", "method": {"name": "r²SCAN, with Bader's analysis of the density", "program": "our DFT code", "known_error": "In our tests on over 100 crystals, our DFT code's and VASP's mean charges of an element differed by 0.01 e in the median, and by about 0.3 e at most, in perchlorates, where our DFT code's match a calculation with all the electrons."}, "notes": ["A Bader charge is not an oxidation state: in a salt it's usually smaller, and in an alloy it also counts how the atoms share the space.", "Our own script averages the atoms' charges, and gives any maximum of the density on a bond between two like atoms of a non-metal or metalloid to those atoms.", "Electrons between the atoms, as in an electride, count as an atom's unless the density has a maximum there.", "The values leave out spin–orbit coupling."], "structure": {"origin_choice": 2, "cell": {"a": 4.13, "c": 7.808}, "sites": [["Mg", "2a", 0.75, 0.25, 0], ["Zr", "2c", 0.25, 0.25, 0.3541], ["Sn", "2c", 0.25, 0.25, 0.7269]], "relaxed_in": "r²SCAN", "starting_structure": "a calculated one from the Alexandria database"}, "values": {"mean_charges_e": {"Mg": 1.47, "Zr": 1.09, "Sn": -2.56}, "mean_basin_volumes_Å3": {"Mg": 6.9, "Zr": 19.6, "Sn": 40.1}}, "ground_state": {"method": "r²SCAN", "program": "our DFT code", "energy_above_hull_meV_per_atom": 77, "magnetic_order": "none"}, "run_times": {"this_property": ["Our DFT code, r²SCAN single point with Bader charges (6 atoms, 648 k-points): 25 s on 4 vCPUs (Intel Xeon)."]}}